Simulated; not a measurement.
{"formula": "Sb2O(SO4)(TeO3)", "space_group": "P-1", "property": "elastic stiffness", "method": {"name": "r²SCAN, from the stresses under strains of about 1% with the atoms relaxed, at 0 K", "program": "dft", "known_error": "In our tests of r²SCAN on semiconductors and insulators without moments, the bulk modulus was typically 6% from the measured one (167 crystals), and the shear modulus 4%, mostly too high (57)."}, "notes": ["The constants are the independent ones, in Voigt's notation, with x along a and y in the plane of a and b.", "The first three moduli are a polycrystal's, as Hill's means of Reuss's and Voigt's bounds, and they give the sound speeds and the Debye temperature. The hydrostatic bulk modulus is a single crystal's, in the limit of zero pressure. The minimum conductivity is Cahill's estimate of what vibrations alone would carry in the same solid fully disordered, at high temperature, and isn't the crystal's.", "An elastically stable crystal can still have unstable vibrations.", "The values leave out spin–orbit coupling.", "The remaining notes are on the crystal's structure and ground state.", "The gap in r²SCAN is typically 20 to 30% too narrow, by our tests."], "structure": {"cell": {"a": 5.631, "b": 7.328, "c": 9.638, "alpha": 96.9, "beta": 90.74, "gamma": 110.42}, "sites": [["Sb", "2i", 0.1509, 0.1256, 0.1936], ["Sb", "2i", 0.1514, 0.8353, 0.5015], ["Te", "2i", 0.2194, 0.5348, 0.7677], ["S", "2i", 0.3991, 0.7492, 0.1104], ["O", "2i", 0.0555, 0.0337, 0.3819], ["O", "2i", 0.0593, 0.7039, 0.7036], ["O", "2i", 0.1468, 0.3818, 0.5853], ["O", "2i", 0.276, 0.861, 0.2103], ["O", "2i", 0.2671, 0.5385, 0.1165], ["O", "2i", 0.3312, 0.1895, 0.8469], ["O", "2i", 0.3629, 0.7954, 0.9666], ["O", "2i", 0.4685, 0.3117, 0.2973]], "relaxed_in": "r²SCAN", "starting_structure": "a calculated one from the Open Quantum Materials Database"}, "values": {"bulk_modulus_GPa": 39.0, "shear_modulus_GPa": 18.5, "young_modulus_GPa": 48.0, "poisson_ratio": 0.29, "elastically_stable": true, "elastic_constants_GPa": {"C11": 58.2, "C12": 30.6, "C13": 28.2, "C22": 44.6, "C23": 29.5, "C33": 88.9, "C44": 24.7, "C55": 14.4, "C66": 31.8, "C14": 6.0, "C15": -5.1, "C16": 2.4, "C24": 3.8, "C25": 1.2, "C26": -4.1, "C34": 8.2, "C35": -4.4, "C36": 1.4, "C45": -3.2, "C46": -0.1, "C56": 0.6}, "density_g_per_cm3": 4.78, "hydrostatic_bulk_modulus_GPa": 37.0, "bulk_modulus_bounds_GPa": [37.0, 40.9], "shear_modulus_bounds_GPa": [16.0, 21.1], "universal_anisotropy_index": 1.7, "bulk_over_shear_modulus": 2.1, "young_moduli_along_x_y_z_GPa": [33.3, 23.3, 65.4], "linear_compressibilities_along_x_y_z_per_TPa": [8.12, 14.4, 4.47], "longitudinal_sound_speed_km_per_s": 3.65, "transverse_sound_speed_km_per_s": 1.97, "mean_sound_speed_km_per_s": 2.2, "debye_temperature_K": 263, "minimum_lattice_thermal_conductivity_W_per_m_K": 0.68}, "ground_state": {"method": "r²SCAN", "program": "dft", "energy_above_hull_meV_per_atom": 0, "magnetic_order": "none"}, "run_times": {"this_property": ["r²SCAN relaxation in a fixed cell for the elastic constants, 13 runs (24 atoms, 60 k-points): from 36 s (8 steps) to 59 s (9 steps) on 16 vCPUs (AMD EPYC), summing to 9.8 min."]}}